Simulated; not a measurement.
{"formula": "CdZnTe2", "space_group": "I-42d", "property": "relaxed structure and formation energy", "method": {"name": "r²SCAN+rVV10", "program": "dft", "known_error": "On compounds with a large volume per atom in our tests, it missed measured formation enthalpies by 0.06 eV per atom and volumes by 1.7% on average. Its competing phases and elements may have used one too. Put on one zero, their energies agreed within 0.13 meV per atom in nine of ten, but about one magnetic run in fifty ended in another state."}, "notes": ["A learned potential took the relaxation's first steps, and DFT finished it. No distortion of lower symmetry was looked for, except any that an order of spins or orbitals brings, so the crystal may be unstable against one.", "The values with spin–orbit coupling rest on a further run, with no atom moved. All the others leave it out.", "The hull is built from a list of measured and predicted phases of these elements, in the same method. Most of those were relaxed by a learned potential and then loosely by DFT, which in a few left the potential's cell as it was.", "The formation energy is relative to hcp Cd, hcp Zn and trigonal Te.", "The relaxed crystal is itself among the listed phases, one from the Materials Project.", "The gap in r²SCAN+rVV10 is typically 20 to 30% too narrow, by our tests.", "With spin–orbit coupling a gap in r²SCAN+rVV10 is usually too narrow, so it needn't be nearer the real one than the gap without."], "values": {"formation_energy_eV_per_atom": -0.522, "energy_above_hull_meV_per_atom": 4, "cohesive_energy_eV_per_atom": 2.53, "band_gap_eV": 1.45, "gap_is_direct": true, "least_direct_gap_eV": 1.45, "density_g_per_cm3": 5.77, "volume_Å3_per_atom": 31.16, "magnetic_order": "none", "formation_energy_with_spin_orbit_eV_per_atom": -0.513, "band_gap_with_spin_orbit_eV": 1.19, "least_direct_gap_with_spin_orbit_eV": 1.19, "dimensions_of_bonding": 3, "is_polar": false, "nearest_neighbours_Å": {"Zn–Te": 2.64, "Cd–Te": 2.82}, "neighbours": {"Cd": "4 Te at 2.82 Å [CdTe₄ tetrahedron]", "Zn": "4 Te at 2.64 Å [ZnTe₄ tetrahedron]", "Te": "2 Zn at 2.64 Å and 2 Cd at 2.82 Å"}, "lowest_mixture_of_other_formulas": [{"formula": "CdTe", "space_group": "F-43m", "share_of_atoms": 0.5, "formation_energy_eV_per_atom": -0.517, "structure_is_from": "the Materials Project"}, {"formula": "ZnTe", "space_group": "F-43m", "share_of_atoms": 0.5, "formation_energy_eV_per_atom": -0.534, "structure_is_from": "the Materials Project"}], "energy_above_that_mixture_meV_per_atom": 4}, "structure": {"cell": {"a": 6.321, "c": 12.476}, "sites": [["Cd", "4a", 0, 0, 0], ["Zn", "4b", 0, 0, 0.5], ["Te", "8d", 0.2745, 0.25, 0.125]], "relaxed_in": "r²SCAN+rVV10", "before_relaxation": {"source": "a calculated one from the Materials Project", "space_group": "I-42d", "cell": {"a": 6.358, "c": 12.573}, "sites": [["Cd", "4a", 0, 0, 0], ["Zn", "4b", 0, 0, 0.5], ["Te", "8d", 0.2741, 0.25, 0.125]]}}, "notes_on_the_results": {"notes": ["Through its 4 Te, Cd shares corners with 4 Cd (Cd–Te–Cd 104°) and 8 Zn. Through its 4 Te, Zn shares corners with 8 Cd and 4 Zn (Zn–Te–Zn 115°).", "Another structure of this formula, one built by analogy in space group P-4m2, lies 9 meV per atom above the crystal.", "No moments survive from a start with parallel spins.", "The band gap is direct, at Γ."]}, "run_times": {"relaxation_and_ground_state": ["r²SCAN+rVV10 single point, 3 runs (8 atoms): from 8 s (147 k-points) to 23 s (36 k-points, spin-polarised) on 4 vCPUs (Intel Xeon), summing to 41 s.", "r²SCAN+rVV10 relaxation (8 atoms, 36 k-points, 5 steps): 11 s on 4 vCPUs (Intel Xeon 6975P-C).", "r²SCAN+rVV10 single point with band energies, 2 runs (8 atoms, 36 k-points): 6 s (bands at 3 k-points) and 18 s (bands at 39 k-points) on 4 vCPUs.", "r²SCAN+rVV10+SOC single point with band energies, 2 runs (8 atoms, 32 k-points): 16 s (bands at 8 k-points) and 36 s (with a search for the band edges over many further k-points) on 4 vCPUs.", "Together these used 8.5 vCPU-minutes."]}}